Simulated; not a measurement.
{"formula": "Rb3CaMn2Br9", "space_group": "P-3m1", "property": "band gap", "method": {"name": "HSE06, without phonons or spin–orbit coupling", "program": "dft"}, "notes": ["Excitations within a partly filled d shell can absorb light far below this gap.", "The remaining notes are on the crystal's structure and ground state.", "r²SCAN+U+rVV10 can choose the wrong magnetic order, or give one to a crystal that really has none."], "values": {"band_gap_eV": 4.86, "gap_type": "indirect", "valence_top_at": "A", "conduction_bottom_at": "Γ", "least_direct_gap_eV": 4.94, "least_direct_gap_at": "Γ", "sizes_of_the_largest_moments_within_atomic_spheres_μB": {"Mn": 4.52}}, "structure": {"cell": {"a": 7.666, "c": 9.41}, "sites": [["Rb", "1a", 0, 0, 0], ["Rb", "2d", "1/3", "2/3", 0.3275], ["Ca", "1b", 0, 0, 0.5], ["Mn", "2d", "1/3", "2/3", 0.8394], ["Br", "3e", 0.5, 0, 0], ["Br", "6i", 0.1715, 0.8285, 0.6746]], "relaxed_in": "r²SCAN+U+rVV10 (U = 1.7 eV on Mn)", "starting_structure": "a calculated one from the Alexandria database"}, "ground_state": {"method": "r²SCAN+U+rVV10", "program": "dft", "energy_above_hull_meV_per_atom": 29, "band_gap_eV": 4.31, "magnetic_order": "antiferromagnetic"}, "notes_on_the_results": {"on_the_method": {"known_error": "We have no test on such salts of divalent manganese, and in our tests on ten ionic halides without moments, to which it gave 4 to 6 eV, HSE06 was 1.1 to 2.6 eV narrower than the measured band gap."}}, "run_times": {"this_property": ["HSE06 single point with band energies (15 atoms, 18 k-points, bands at 3 k-points, spin-polarised): 48 s on 16 vCPUs (AMD EPYC)."]}}